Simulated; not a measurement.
{"series": "direct exchange between the top two layers, as the crystal changes (dopant: Sn; face: (001)-2×1; cover: none)", "what_changes": "the crystal", "about": "These values are gathered from the members' own records, and the series may have further members that aren't given here. A pair of members is compared in the methods that have both. The methods disagree on it if two put it in opposite orders, each by more than any stated margin, and it's otherwise too close to tell if one is within that margin. Signs are counted likewise. A percentage is null where the mean size is within the margin. Agreement between methods doesn't show that they're right.", "quantities": [{"quantity": "the barrier from the lowest earlier minimum on the surface to the saddle, in eV", "methods_and_checks": ["Plane-wave PAW DFT on slabs in the DFT code, with no zero-point terms. A learned potential proposed the structures, r²SCAN+rVV10 converged them, and any other method is a single point on those. This sort of step hasn't been checked against measurements. Where 17 of our saddles' energies from the gas were set against experiments, mostly for small molecules on silicon and metals, r²SCAN+rVV10 was off by 0.38 eV on average (70% of their mean size), and too low in 16. On the same structures the error was 0.30 eV (55%) in rev-vdW-DF2, 0.28 eV (51%) in RPBE. RPBE has no dispersion term, so can put a state that dispersion binds, as it does a large adsorbed molecule, far too high. The methods' agreement is therefore also counted without it."], "members": [{"member": "Ge", "note": "Its own record lists a doubt. In one of its states a bare dimer is flat, and the methods disagree on what that costs. The program warned of one of its states in HSE06-D3(BJ).", "r²SCAN+rVV10": 1.37, "HSE06-D3(BJ)": 1.52, "rev-vdW-DF2": 1.01, "RPBE": 1.02}, {"member": "Si", "note": "Its own record lists a doubt. In one of its states a bare dimer is flat, and the methods disagree on what that costs.", "r²SCAN+rVV10": 1.12, "HSE06-D3(BJ)": 1.17, "rev-vdW-DF2": 0.85, "RPBE": 0.88}], "agreement": {"margin": 0.03, "all methods but RPBE": {"on_each_member's_sign": {"agree": 2, "disagree": 0}, "on_each_pair's_order": {"agree": 1, "disagree": 0}}, "all methods": {"on_each_member's_sign": {"agree": 2, "disagree": 0}, "on_each_pair's_order": {"agree": 1, "disagree": 0}}, "HSE06-D3(BJ) against r²SCAN+rVV10": {"on_each_member's_sign": {"agree": 2, "disagree": 0}, "on_each_pair's_order": {"agree": 1, "disagree": 0}, "mean_difference": 0.1, "mean_absolute_difference_as_percent_of_the_mean_size": 8.0, "mean_absolute_difference_in_changes_between_members_as_percent_of_their_mean_size": 40.0}, "rev-vdW-DF2 against r²SCAN+rVV10": {"on_each_member's_sign": {"agree": 2, "disagree": 0}, "on_each_pair's_order": {"agree": 1, "disagree": 0}, "mean_difference": -0.315, "mean_absolute_difference_as_percent_of_the_mean_size": 25.3, "mean_absolute_difference_in_changes_between_members_as_percent_of_their_mean_size": 36.0}, "RPBE against r²SCAN+rVV10": {"on_each_member's_sign": {"agree": 2, "disagree": 0}, "on_each_pair's_order": {"agree": 1, "disagree": 0}, "mean_difference": -0.295, "mean_absolute_difference_as_percent_of_the_mean_size": 23.7, "mean_absolute_difference_in_changes_between_members_as_percent_of_their_mean_size": 44.0}}}, {"quantity": "the largest rise on the whole way from the reactants to the products, any desorption included, in eV", "methods_and_checks": ["Plane-wave PAW DFT on slabs in the DFT code, with no zero-point terms. A learned potential proposed the structures, r²SCAN+rVV10 converged them, and any other method is a single point on those. This sort of step hasn't been checked against measurements. Where 17 of our saddles' energies from the gas were set against experiments, mostly for small molecules on silicon and metals, r²SCAN+rVV10 was off by 0.38 eV on average (70% of their mean size), and too low in 16. On the same structures the error was 0.30 eV (55%) in rev-vdW-DF2, 0.28 eV (51%) in RPBE. RPBE has no dispersion term, so can put a state that dispersion binds, as it does a large adsorbed molecule, far too high. The methods' agreement is therefore also counted without it."], "members": [{"member": "Ge", "note": "Its own record lists a doubt. In one of its states a bare dimer is flat, and the methods disagree on what that costs. The program warned of one of its states in HSE06-D3(BJ).", "r²SCAN+rVV10": 1.37, "HSE06-D3(BJ)": 1.52, "rev-vdW-DF2": 1.01, "RPBE": 1.02}, {"member": "Si", "note": "Its own record lists a doubt. In one of its states a bare dimer is flat, and the methods disagree on what that costs.", "r²SCAN+rVV10": 1.12, "HSE06-D3(BJ)": 1.17, "rev-vdW-DF2": 0.85, "RPBE": 0.88}], "agreement": {"margin": 0.03, "all methods but RPBE": {"on_each_member's_sign": {"agree": 2, "disagree": 0}, "on_each_pair's_order": {"agree": 1, "disagree": 0}}, "all methods": {"on_each_member's_sign": {"agree": 2, "disagree": 0}, "on_each_pair's_order": {"agree": 1, "disagree": 0}}, "HSE06-D3(BJ) against r²SCAN+rVV10": {"on_each_member's_sign": {"agree": 2, "disagree": 0}, "on_each_pair's_order": {"agree": 1, "disagree": 0}, "mean_difference": 0.1, "mean_absolute_difference_as_percent_of_the_mean_size": 8.0, "mean_absolute_difference_in_changes_between_members_as_percent_of_their_mean_size": 40.0}, "rev-vdW-DF2 against r²SCAN+rVV10": {"on_each_member's_sign": {"agree": 2, "disagree": 0}, "on_each_pair's_order": {"agree": 1, "disagree": 0}, "mean_difference": -0.315, "mean_absolute_difference_as_percent_of_the_mean_size": 25.3, "mean_absolute_difference_in_changes_between_members_as_percent_of_their_mean_size": 36.0}, "RPBE against r²SCAN+rVV10": {"on_each_member's_sign": {"agree": 2, "disagree": 0}, "on_each_pair's_order": {"agree": 1, "disagree": 0}, "mean_difference": -0.295, "mean_absolute_difference_as_percent_of_the_mean_size": 23.7, "mean_absolute_difference_in_changes_between_members_as_percent_of_their_mean_size": 44.0}}}, {"quantity": "the reaction energy, in eV", "methods_and_checks": ["Plane-wave PAW DFT on slabs in the DFT code, with no zero-point terms. A learned potential proposed the structures, r²SCAN+rVV10 converged them, and any other method is a single point on those. This sort of step hasn't been checked against measurements. Where 17 of our saddles' energies from the gas were set against experiments, mostly for small molecules on silicon and metals, r²SCAN+rVV10 was off by 0.38 eV on average (70% of their mean size), and too low in 16. On the same structures the error was 0.30 eV (55%) in rev-vdW-DF2, 0.28 eV (51%) in RPBE. RPBE has no dispersion term, so can put a state that dispersion binds, as it does a large adsorbed molecule, far too high. The methods' agreement is therefore also counted without it."], "members": [{"member": "Ge", "note": "Its own record lists a doubt. In one of its states a bare dimer is flat, and the methods disagree on what that costs.", "r²SCAN+rVV10": -0.29, "HSE06-D3(BJ)": -0.27, "rev-vdW-DF2": -0.29, "RPBE": -0.3}, {"member": "Si", "note": "Its own record lists a doubt. In one of its states a bare dimer is flat, and the methods disagree on what that costs.", "r²SCAN+rVV10": -0.7, "HSE06-D3(BJ)": -0.67, "rev-vdW-DF2": -0.75, "RPBE": -0.78}], "agreement": {"margin": 0.03, "all methods but RPBE": {"on_each_member's_sign": {"agree": 2, "disagree": 0}, "on_each_pair's_order": {"agree": 1, "disagree": 0}}, "all methods": {"on_each_member's_sign": {"agree": 2, "disagree": 0}, "on_each_pair's_order": {"agree": 1, "disagree": 0}}, "HSE06-D3(BJ) against r²SCAN+rVV10": {"on_each_member's_sign": {"agree": 2, "disagree": 0}, "on_each_pair's_order": {"agree": 1, "disagree": 0}, "mean_difference": 0.025, "mean_absolute_difference_as_percent_of_the_mean_size": 5.1, "mean_absolute_difference_in_changes_between_members_as_percent_of_their_mean_size": 2.4}, "rev-vdW-DF2 against r²SCAN+rVV10": {"on_each_member's_sign": {"agree": 2, "disagree": 0}, "on_each_pair's_order": {"agree": 1, "disagree": 0}, "mean_difference": -0.025, "mean_absolute_difference_as_percent_of_the_mean_size": 5.1, "mean_absolute_difference_in_changes_between_members_as_percent_of_their_mean_size": 12.2}, "RPBE against r²SCAN+rVV10": {"on_each_member's_sign": {"agree": 2, "disagree": 0}, "on_each_pair's_order": {"agree": 1, "disagree": 0}, "mean_difference": -0.045, "mean_absolute_difference_as_percent_of_the_mean_size": 9.1, "mean_absolute_difference_in_changes_between_members_as_percent_of_their_mean_size": 17.1}}}]}